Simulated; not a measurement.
{"formula": "Pb2I3Cl", "space_group": "P-3m1", "property": "electric field gradients and quadrupole couplings", "method": {"name": "r²SCAN+rVV10", "program": "dft", "known_error": "In our tests on 74 crystals, 83 quadrupole couplings of various elements lay typically 10% from the measured ones, and within 25% four times in five, though small ones can be far off."}, "notes": ["The gradients are for atoms at rest. Vzz is the tensor's principal value of largest size. A coupling is the size of eQVzz/h, for the isotope's tabulated quadrupole moment Q (Stone, IAEA, INDC(NDS)-0833, 2021). A site's number counts its element's sites in the structure's order.", "Spin–orbit coupling is left out, which can move the gradients at and beside Pb and I. In our tests it moved some heavy elements' by next to nothing, and Bi's in Bi₂Se₃ by over half.", "We haven't compared a gradient at Pb1 and Pb2 with measurement, so the known error doesn't cover it.", "The remaining notes are on the crystal's structure and ground state.", "Without spin–orbit coupling, the gap in r²SCAN+rVV10 of a halide of Tl or Pb is typically about 10% too narrow.", "With spin–orbit coupling a gap in r²SCAN+rVV10 is usually too narrow, so it needn't be nearer the real one than the gap without."], "caution": "Some of these results are doubtful; see the notes after them.", "structure": {"cell": {"a": 8.959, "c": 6.999}, "sites": [["Pb", "1a", 0, 0, 0], ["Pb", "3e", 0.5, 0, 0], ["I", "6i", 0.1667, 0.8333, 0.2761], ["Cl", "2d", "1/3", "2/3", 0.8014]], "relaxed_in": "r²SCAN+rVV10", "starting_structure": "a calculated one from the Alexandria database"}, "values": {"sites": {"Pb1": {"Vzz_1e21_V_per_m2": 0.4, "asymmetry": 0.0}, "Pb2": {"Vzz_1e21_V_per_m2": 17.9, "asymmetry": 0.02}, "I": {"Vzz_1e21_V_per_m2": 3.49, "asymmetry": 0.96, "isotope": "127I", "quadrupole_coupling_size_MHz": 58.0, "highest_NQR_line_MHz": 15.4}, "Cl": {"Vzz_1e21_V_per_m2": -3.22, "asymmetry": 0.0, "Vzz_axis": "along c", "isotope": "35Cl", "quadrupole_coupling_size_MHz": 6.36, "highest_NQR_line_MHz": 3.18}}}, "ground_state": {"method": "r²SCAN+rVV10", "program": "dft", "energy_above_hull_meV_per_atom": 42, "magnetic_order": "none"}, "notes_on_the_results": {"notes": ["By Löwdin's projections, Cl's p orbital along the axis of Vzz holds 1.88 electrons, and the two across it 1.80 each on average. These counts move charge from anions to cations, so they compare only between sites with like neighbours, and to about 0.03 electron. In our tests an imbalance of under 0.2 electron followed the gradient poorly.", "Where the asymmetry is near 1, Vzz's sign and axis say little."]}, "run_times": {"this_property": ["r²SCAN+rVV10 single point with electric field gradients (12 atoms, 150 k-points): 15 s on 16 vCPUs (Intel Xeon).", "r²SCAN+rVV10 single point (12 atoms, 150 k-points): 9 s on 16 vCPUs (AMD EPYC).", "Together these used 6.4 vCPU-minutes."]}}